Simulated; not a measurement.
{"formula": "CoRuAs4", "space_group": "P2/m", "property": "magnetic ground state among collinear orders", "method": {"name": "r²SCAN", "program": "dft", "known_error": "On insulators without a U in our tests, it told rightly whether a magnet has a net moment or is an antiferromagnet in 124 of 135, missed measured ordered moments by 0.4 μB on average, and gave an order to 9 of 22 that really have none. Its competing phases and elements may have used any of our builds. Put on one zero, their energies agreed within 0.13 meV per atom in nine of ten, but about one magnetic run in fifty ended in another state."}, "notes": ["The moments are spins alone, and a site's is that within a sphere whose radius is about 0.4 of its atom's shortest bond.", "r²SCAN puts the magnetic metals Cr, Fe and Co too low in energy beside many of their compounds, so one that has been made can seem unstable, most of all where that element is among its competing phases."], "caution": "Some of these results are doubtful; see the notes after them.", "structure": {"cell": {"a": 5.271, "b": 3.033, "c": 6.041, "beta": 90.08}, "sites": [["Co", "1a", 0, 0, 0], ["Ru", "1h", 0.5, 0.5, 0.5], ["As", "2m", 0.1692, 0, 0.641], ["As", "2n", 0.3132, 0.5, 0.1271]], "relaxed_in": "r²SCAN", "starting_structure": "a calculated one, made by putting other elements into a structure from the Materials Project or the Crystallography Open Database and relaxing it with the learned potential PET-OMat"}, "values": {"magnetic_order": "antiferromagnetic", "kind_of_order_is_decided_in_this_method": true, "net_moment_μB_per_formula_unit": 0.0, "site_moments_μB": {"Co": [0.24, -0.24]}, "list_of_orders": [{"order": "the ground state's order (spins opposed in all of the Co–Co pairs at 3.03 Å)", "energy_meV_per_magnetic_atom": -2.6}, {"order": "no moments", "energy_meV_per_magnetic_atom": 0}]}, "ground_state": {"method": "r²SCAN", "program": "dft", "energy_above_hull_meV_per_atom": 21}, "notes_on_the_results": {"notes": ["By their coarse meshes of k-points, the list's energies can be several meV off.", "Spins are opposed in all of the Co–Co pairs at 3.03 Å. The spins form alternating (110) layers, 2.6 Å apart.", "This is the lowest state found from nine collinear starts. The list's distances and energies, per Co, are from rougher runs with fewer k-points, on the structure relaxed from parallel spins. With the full k-points, and relaxed only where that promised a gain, this state lies 3.4 meV per Co below the state without moments. Relaxing this order promised next to no gain, so its structure is the one to which the parallel start relaxed.", "In r²SCAN, a gap as narrow as this crystal's is often half the real one, or less."]}}